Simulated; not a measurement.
{"material": "amorphous SiO₂/largely crystalline HfO₂ with an oxide layer of 75% Sn and 25% Nd", "family": "dipole layers between amorphous silica and largely crystalline hafnia", "design": {"dopant": "Sn", "codopant": "Nd", "share": 25}, "added_cations_1e14_per_cm2": {"Nd": 1.81, "Sn": 5.44}, "method": "Learned potentials made this structure. NEP89 quenched the two films, and PET-MAD relaxed them, and then, with every mass set to 25 u, melted the middle of the stack at 5000 K, held it at 3200 K for 4.5 ps, cooled it to 1400 K in 9 ps and then to 100 K, and relaxed it. r²SCAN in our DFT code at 500 eV (PAW, Γ point, dipole correction) then relaxed it for up to 12 steps, towards 0.12 eV/Å. Atoms tagged 0 stayed where the potentials put them, and those tagged 2 moved as one body. The undoped stacks' and crystalline oxides' values were calculated beforehand in our DFT code, with the same PAW files. A threshold shift is the vacuum step of a blank, which is the same stack with a layer of HfO₂, less this stack's. The learned potential is poor for open 4f shells, so it melted La in place of Nd, and only the DFT relaxation tells the two apart. There Nd is trivalent, with its 4f electrons held in the core, so their levels are left out of the gap.", "check_against_measurements": "This method missed its check: for six elements, differences between mean shifts were 0.32 V off, where 0.25 was allowed and predicting no change gives 0.44. That supports a large change's direction, and not its size. The other quantities are unchecked. No measured shift was compared for Nd. No measured shift was compared for Sn.", "limits": "There is no silicon channel, gate metal or fixed charge, and the layer was put at the interface by hand. The potentials have no explicit long-range electrostatics. PET-MAD's energies favour large dipoles more than r²SCAN's do, so it probably exaggerates differences between layers. The slab's free faces can set its gap. The melt's height is fixed by an assumed volume for each oxide, which the added thickness mostly repeats.", "note": "This is one small glass. Its step scatters from glass to glass by 0.6 to 1.2 V, depending on the layer, so only the mean of many is a prediction. A state's shares are as our DFT code divides it among the atoms, and another division would give other shares.", "caution": "Some of these results are doubtful; see the notes after them.", "zero_of_the_shifts": "The blank only adds HfO₂ to HfO₂, which should shift nothing, yet its vacuum step lies 0.26 ± 0.05 V from that of the stack with no layer, for an unknown cause. So the zero of these shifts is unsure by about that much, and those from the blank were mostly more negative than the measured ones. This layer's mean shift is negative from the blank and positive from the stack with no layer, so the calculation doesn't show which way it moves a threshold.", "threshold_shift_of_all_cells_V": {"mean": -0.174, "standard_error": 0.07, "cells": 122, "mean_from_the_stack_with_no_layer": 0.072}, "left_out_of_the_mean_because": "the gap was under 0.2 eV", "r2SCAN": {"vacuum_step_hafnia_less_silica_eV": -1.205, "slab_gap_eV": 0.031, "highest_filled_state_shares": {"O": 0.83, "Si": 0.01, "Hf": 0.03, "Nd": 0.0, "Sn": 0.14}, "lowest_empty_state_shares": {"O": 0.86, "Si": 0.0, "Hf": 0.03, "Nd": 0.0, "Sn": 0.11}, "threshold_shift_V": -0.794, "largest_force_left_eV_per_angstrom": 0.076, "dopants": {"Nd": {"effective_coordination_number": 5.61, "oxygen_bond_angstrom": 2.4, "share_of_its_oxygens_on_Si": 0.25, "share_of_its_oxygens_on_Hf": 0.75}, "Sn": {"effective_coordination_number": 4.57, "oxygen_bond_angstrom": 2.05, "share_of_its_oxygens_on_Si": 0.26, "share_of_its_oxygens_on_Hf": 0.61}}, "Si_O_Si_bridges": 45, "oxygens_on_one_Si": 6, "O_O_bonds": 0}, "structure_from_the_learned_potentials": {"cell_angstrom": [10.5, 10.5, 29.0], "elements": "O O O O Si O O Si O O O Si O O Si O O Si O O O O O O O O O O Si O Si O Si O O Si O Si O O O O Si O Si O O Si O O Si Si Si O O Si O O O O O Si Si O Si Si O Si Si Si O O O O O O O O O O O Hf Hf O Hf Hf O O O O O O O O O O O O O Hf O Hf O Hf O O O Hf O O O O Hf O O O O O Hf O Hf O Hf Hf Hf Hf Hf Hf Hf Hf O O O Hf Hf O O Hf O O O Hf O Hf O O O O Nd Sn O O Sn O O Sn O O Sn O O Sn O O Nd O Sn", "tags": "10111101010011110011001101001001100010001001010101010111000000010100100111211111222121211122212122222212121112221111221211211111212212222222111211111111111111111111111", "positions_angstrom": [[1.28, 2.134, 9.546], [8.316, 8.392, 5.326], [5.689, 3.748, 11.242], [2.346, 0.903, 11.589], [1.841, 2.366, 11.059], [8.905, 3.901, 12.774], [6.318, 6.711, 5.148], [4.465, 3.55, 10.262], [1.421, 1.264, 5.402], [6.583, 0.444, 10.266], [6.534, 1.057, 5.827], [5.37, 5.598, 5.839], [4.265, 9.836, 10.102], [4.282, 4.836, 9.259], [9.591, 9.152, 12.836], [0.533, 2.864, 11.873], [9.181, 1.003, 5.468], [1.27, 0.757, 8.699], [8.253, 9.964, 12.33], [8.624, 1.77, 11.253], [0.269, 9.429, 5.602], [5.67, 9.144, 5.634], [9.602, 7.787, 11.943], [3.496, 7.398, 9.192], [2.613, 5.385, 7.443], [7.213, 6.997, 11.277], [7.86, 4.992, 8.004], [8.038, 2.604, 7.184], [6.094, 7.318, 12.38], [3.978, 0.631, 5.602], [2.709, 4.539, 6.058], [9.261, 6.332, 9.756], [3.763, 8.354, 10.504], [3.137, 3.019, 6.356], [5.168, 0.045, 7.9], [8.206, 8.943, 8.227], [1.097, 10.031, 9.717], [0.126, 0.5, 5.985], [1.202, 4.577, 5.466], [2.591, 0.856, 7.772], [3.041, 3.423, 11.097], [9.595, 8.329, 7.648], [6.825, 8.054, 5.909], [5.999, 6.02, 13.347], [2.78, 1.459, 6.271], [4.604, 2.053, 9.518], [8.992, 4.563, 5.664], [8.632, 7.452, 10.697], [10.44, 6.802, 5.674], [6.486, 1.151, 12.845], [10.389, 5.257, 6.147], [1.564, 10.004, 11.3], [3.793, 6.082, 8.283], [0.356, 10.013, 12.341], [9.4, 3.821, 9.986], [7.459, 0.719, 11.618], [3.939, 5.173, 5.171], [8.042, 10.459, 7.661], [7.034, 8.044, 7.538], [0.086, 0.824, 7.598], [4.993, 6.322, 7.24], [9.786, 8.22, 6.033], [7.77, 4.099, 6.654], [8.315, 8.798, 9.811], [9.235, 4.966, 8.873], [5.161, 0.529, 9.455], [6.305, 4.276, 5.996], [5.329, 0.082, 6.277], [9.478, 3.13, 11.459], [7.97, 1.132, 6.549], [10.423, 5.112, 7.781], [2.425, 8.64, 11.381], [2.59, 6.031, 16.51], [4.273, 3.57, 20.172], [5.615, 7.083, 23.798], [2.367, 0.585, 16.467], [4.328, 3.178, 14.856], [4.215, 0.204, 20.249], [10.498, 1.822, 15.279], [7.814, 2.888, 15.061], [8.378, 1.832, 22.036], [1.658, 8.829, 23.424], [4.244, 0.08, 22.325], [6.878, 3.22, 19.756], [9.492, 3.582, 22.325], [0.744, 5.194, 16.889], [5.656, 5.326, 21.842], [9.634, 7.212, 20.003], [1.839, 8.626, 19.494], [6.806, 7.044, 19.801], [8.057, 7.078, 23.85], [2.805, 0.08, 23.849], [3.129, 5.33, 22.037], [8.778, 2.061, 17.751], [0.364, 7.082, 23.796], [4.669, 5.634, 18.071], [5.615, 3.579, 23.8], [0.408, 8.828, 21.839], [2.806, 3.579, 23.852], [1.657, 5.329, 23.424], [8.057, 0.079, 23.849], [6.91, 8.828, 23.426], [9.191, 4.738, 16.315], [1.658, 1.827, 23.425], [6.149, 4.995, 15.751], [0.406, 5.33, 21.838], [7.401, 5.19, 18.279], [2.957, 10.185, 18.631], [4.213, 6.722, 20.261], [3.128, 1.831, 22.036], [8.38, 8.829, 22.035], [8.377, 5.331, 22.034], [7.542, 3.602, 16.966], [1.625, 1.162, 18.961], [5.712, 2.832, 17.365], [1.68, 5.607, 18.851], [8.056, 3.581, 23.852], [5.656, 1.822, 21.842], [8.337, 6.983, 18.293], [0.405, 1.821, 21.84], [4.103, 4.756, 16.353], [9.678, 3.385, 20.257], [6.908, 1.828, 23.426], [6.231, 9.026, 19.706], [5.312, 1.895, 19.458], [3.114, 6.999, 18.55], [5.804, 5.263, 19.699], [8.465, 1.91, 19.703], [4.243, 3.581, 22.329], [0.49, 1.455, 17.134], [2.806, 7.079, 23.85], [5.656, 8.827, 21.842], [6.828, 0.544, 19.711], [9.494, 0.08, 22.323], [6.909, 5.329, 23.427], [3.128, 8.83, 22.035], [0.365, 3.582, 23.794], [4.244, 7.082, 22.326], [5.616, 0.081, 23.798], [0.365, 0.08, 23.796], [3.107, 3.317, 17.23], [10.363, 8.986, 19.54], [0.579, 3.378, 17.746], [9.494, 7.08, 22.323], [10.458, 9.913, 17.475], [4.535, 0.77, 17.903], [1.727, 8.741, 14.6], [4.568, 7.487, 15.512], [6.187, 3.582, 13.45], [9.741, 3.553, 14.666], [2.534, 8.615, 17.201], [6.459, 8.408, 13.573], [6.402, 6.912, 15.187], [4.678, 8.677, 18.564], [9.579, 0.193, 20.235], [0.314, 8.643, 15.972], [4.685, 0.105, 15.078], [9.508, 8.907, 14.428], [4.046, 1.78, 16.263], [0.889, 4.616, 14.96], [10.324, 7.136, 17.2], [6.851, 10.401, 14.576], [7.658, 7.584, 16.462], [4.761, 7.65, 11.548], [1.58, 3.494, 19.831], [8.082, 8.917, 18.755], [3.432, 9.098, 15.501]]}, "structure_after_r2SCAN": {"cell_angstrom": [10.5, 10.5, 29.0], "elements": "O O O O Si O O Si O O O Si O O Si O O Si O O O O O O O O O O Si O Si O Si O O Si O Si O O O O Si O Si O O Si O O Si Si Si O O Si O O O O O Si Si O Si Si O Si Si Si O O O O O O O O O O O Hf Hf O Hf Hf O O O O O O O O O O O O O Hf O Hf O Hf O O O Hf O O O O Hf O O O O O Hf O Hf O Hf Hf Hf Hf Hf Hf Hf Hf O O O Hf Hf O O Hf O O O Hf O Hf O O O O Nd Sn O O Sn O O Sn O O Sn O O Sn O O Nd O Sn", "tags": "10111101010011110011001101001001100010001001010101010111000000010100100111211111222121211122212122222212121112221111221211211111212212222222111211111111111111111111111", "positions_angstrom": [[1.256, 2.117, 9.57], [8.316, 8.392, 5.326], [5.632, 3.625, 11.159], [2.187, 0.892, 11.679], [1.734, 2.359, 11.102], [8.634, 3.861, 12.645], [6.318, 6.711, 5.148], [4.361, 3.515, 10.228], [1.421, 1.264, 5.402], [6.464, 0.432, 10.204], [6.534, 1.057, 5.827], [5.37, 5.598, 5.839], [4.122, 9.848, 10.079], [4.225, 4.851, 9.297], [9.382, 9.151, 12.794], [0.392, 2.87, 11.865], [9.181, 1.003, 5.468], [1.27, 0.757, 8.699], [8.004, 9.926, 12.309], [8.53, 1.698, 11.213], [0.269, 9.429, 5.602], [5.67, 9.144, 5.634], [9.396, 7.735, 12.005], [3.39, 7.418, 9.128], [2.613, 5.385, 7.443], [7.08, 6.945, 11.129], [7.86, 4.992, 8.004], [8.038, 2.604, 7.184], [5.943, 7.189, 12.217], [3.978, 0.631, 5.602], [2.709, 4.539, 6.058], [9.27, 6.304, 9.792], [3.615, 8.359, 10.449], [3.137, 3.019, 6.356], [5.168, 0.045, 7.9], [8.206, 8.943, 8.227], [1.075, 10.021, 9.698], [0.126, 0.5, 5.985], [1.202, 4.577, 5.466], [2.591, 0.856, 7.772], [2.967, 3.395, 11.136], [9.595, 8.329, 7.648], [6.825, 8.054, 5.909], [5.845, 5.858, 13.145], [2.78, 1.459, 6.271], [4.447, 2.038, 9.469], [8.992, 4.563, 5.664], [8.545, 7.411, 10.671], [10.44, 6.802, 5.674], [6.265, 1.11, 12.746], [10.389, 5.257, 6.147], [1.428, 9.996, 11.3], [3.793, 6.082, 8.283], [0.124, 9.998, 12.233], [9.334, 3.766, 9.928], [7.31, 0.715, 11.544], [3.939, 5.173, 5.171], [8.042, 10.459, 7.661], [7.034, 8.044, 7.538], [0.086, 0.824, 7.598], [4.993, 6.322, 7.24], [9.786, 8.22, 6.033], [7.77, 4.099, 6.654], [8.304, 8.783, 9.814], [9.235, 4.966, 8.873], [5.032, 0.528, 9.423], [6.305, 4.276, 5.996], [5.329, 0.082, 6.277], [9.34, 3.092, 11.394], [7.97, 1.132, 6.549], [10.423, 5.112, 7.781], [2.321, 8.65, 11.406], [2.073, 5.866, 16.318], [3.764, 3.394, 19.892], [5.081, 6.92, 23.521], [1.912, 0.402, 16.15], [3.84, 2.982, 14.594], [3.693, 0.015, 19.964], [10.047, 1.672, 15.033], [7.384, 2.746, 14.892], [7.844, 1.669, 21.758], [1.124, 8.666, 23.147], [3.71, -0.083, 22.048], [6.367, 3.021, 19.38], [8.957, 3.419, 22.048], [0.203, 5.075, 16.73], [5.122, 5.164, 21.565], [9.113, 7.019, 19.768], [1.342, 8.438, 19.194], [6.253, 6.874, 19.546], [7.523, 6.915, 23.573], [2.271, -0.083, 23.572], [2.595, 5.167, 21.759], [8.338, 1.875, 17.504], [-0.17, 6.919, 23.519], [4.125, 5.42, 17.815], [5.081, 3.416, 23.522], [-0.127, 8.665, 21.562], [2.272, 3.416, 23.575], [1.123, 5.166, 23.147], [7.522, -0.084, 23.571], [6.376, 8.666, 23.148], [8.686, 4.608, 16.164], [1.124, 1.664, 23.147], [5.619, 4.794, 15.542], [-0.128, 5.167, 21.561], [6.852, 5.04, 18.031], [2.433, 10.02, 18.372], [3.656, 6.564, 19.982], [2.594, 1.668, 21.758], [7.846, 8.666, 21.758], [7.843, 5.168, 21.757], [7.053, 3.408, 16.814], [1.204, 1.054, 18.704], [5.21, 2.574, 17.074], [1.143, 5.431, 18.642], [7.522, 3.418, 23.575], [5.122, 1.659, 21.565], [7.815, 6.812, 18.092], [-0.129, 1.658, 21.563], [3.563, 4.56, 16.092], [9.155, 3.206, 19.972], [6.374, 1.665, 23.149], [5.722, 8.857, 19.489], [4.783, 1.698, 19.176], [2.556, 6.812, 18.251], [5.281, 5.054, 19.425], [7.964, 1.698, 19.453], [3.709, 3.418, 22.051], [0.04, 1.308, 16.879], [2.272, 6.916, 23.572], [5.122, 8.664, 21.565], [6.306, 0.364, 19.462], [8.96, -0.082, 22.046], [6.374, 5.166, 23.149], [2.594, 8.667, 21.758], [-0.169, 3.419, 23.517], [3.709, 6.919, 22.048], [5.082, -0.082, 23.521], [-0.17, -0.083, 23.519], [2.627, 3.072, 16.994], [9.872, 8.797, 19.321], [0.095, 3.222, 17.518], [8.96, 6.917, 22.046], [10.057, 9.796, 17.305], [4.081, 0.485, 17.608], [1.299, 8.484, 14.333], [4.076, 7.223, 15.165], [5.773, 3.451, 13.366], [9.309, 3.426, 14.508], [2.055, 8.452, 16.877], [6.206, 8.258, 13.474], [5.949, 6.703, 15.013], [4.13, 8.42, 18.363], [9.084, 0.026, 19.961], [0.006, 8.513, 15.841], [4.348, -0.136, 14.826], [9.171, 8.997, 14.392], [3.61, 1.559, 15.981], [0.441, 4.486, 14.823], [9.843, 7.03, 17.029], [6.53, 10.207, 14.323], [7.148, 7.463, 16.278], [4.613, 7.573, 11.434], [1.028, 3.297, 19.62], [7.592, 8.749, 18.557], [3.022, 8.884, 15.174]]}, "notes_on_the_results": {"known_limit": "Where our DFT code holds a lanthanide's 4f shell in the core, it uses pslibrary's PAW files with an added f projector. That projector was set by agreement with VASP, so a repeat in VASP isn't wholly independent. "}, "run_times": ["melt and quench of 2 cells with the learned potential PET-MAD, 64 runs (167 atoms): 2,183 to 5,127 s each on 4 vCPUs (AMD EPYC, Intel Xeon).", "r²SCAN relaxation in our DFT code, 128 runs (167 atoms): 126 to 1,354 s each on 16 vCPUs (AMD EPYC, Intel Xeon).", "HSE06 single point in our DFT code, 3 runs (167 atoms): 932 to 1,155 s each on 16 vCPUs (Intel Xeon)."]}